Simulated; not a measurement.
{"formula": "RbAu(SeO4)2", "space_group": "C2/m", "property": "phonon spectrum", "method": {"name": "harmonic phonons by finite displacements in r²SCAN", "program": "The DFT code for the forces and phonopy 4.13 for the interpolation, with our own scripts for the force constants and sums", "known_error": "In our tests of r²SCAN on insulators without moments, the highest optical frequency at Γ, without any longitudinal shift, was typically 1.3% from the measured one (91 crystals) and the entropy at 298 K 1.2% (62), with nine in ten within about 6 and 4%, but one soft polar mode was 30% too low."}, "notes": ["The force constants are from frozen waves at 6 distinct wavevectors, on a superlattice that is at least 10 Å across. One further wave was calculated apart, and the interpolation doesn't use it.", "The LO–TO splitting is from Born charges and ε∞ found by perturbation theory with r²SCAN.", "The optical frequencies at Γ are without the shift of the longitudinal modes.", "The sums over the modes are given whether or not the crystal survives to each temperature, and leave out anharmonicity and thermal expansion.", "An instability between the calculated wavevectors could be missed, as could a weak one to a uniform strain.", "The Debye temperature is that of a Debye spectrum with the same mean frequency, and can lie far from the usual one, which rests on the sound waves.", "Wavevectors q are in the reciprocal axes of the conventional cell.", "The values leave out spin–orbit coupling.", "The remaining notes are on the crystal's structure and ground state.", "In our tests on compounds of Rh, Ir, Pd, Pt or Au with oxygen or a halogen, the gap in r²SCAN was typically 30 to 50% narrower than HSE06's, which may itself be too wide."], "caution": "Some of these results are doubtful; see the notes after them.", "structure": {"cell": {"a": 10.772, "b": 5.27, "c": 7.485, "beta": 116.6}, "sites": [["Rb", "2a", 0, 0, 0], ["Au", "2d", 0, 0.5, 0.5], ["Se", "4i", 0.1991, 0, 0.6552], ["O", "4i", 0.1739, 0, 0.4264], ["O", "4i", 0.3557, 0, 0.8302], ["O", "8j", 0.117, 0.2486, 0.7062]], "relaxed_in": "r²SCAN", "starting_structure": "a measured one from the Crystallography Open Database"}, "values": {"has_imaginary_modes": false, "highest_frequency_cm-1": 996, "optical_frequencies_at_gamma_cm-1": [52, 55, 69, 69, 90, 107, 138, 144, 149, 152, 166, 186, 242, 251, 266, 289, 313, 340, 345, 370, 379, 463, 514, 536, 583, 669, 732, 751, 788, 917, 924, 974, 975], "highest_longitudinal_frequency_at_gamma_cm-1": 996, "frequencies_at_zone_boundary_cm-1": {"q = (0, 0, 1/2)": [26, 28, 38, 45, 46, 71, 88, 89, 104, 138, 143, 149, 152, 165, 188, 243, 249, 266, 290, 314, 341, 346, 369, 379, 461, 516, 535, 590, 669, 732, 758, 789, 917, 924, 975, 994], "q = (1, 0, 0)": [31, 44, 52, 54, 54, 61, 67, 88, 94, 120, 122, 162, 165, 197, 203, 227, 251, 263, 296, 305, 341, 357, 376, 386, 461, 516, 527, 590, 670, 732, 768, 794, 920, 934, 970, 987], "q = (1, 0, 1/2)": [36, 40, 44, 50, 60, 60, 72, 89, 97, 119, 121, 161, 165, 194, 203, 226, 254, 264, 298, 305, 342, 361, 375, 386, 463, 514, 532, 589, 670, 732, 772, 791, 930, 933, 972, 977], "q = (1/2, 1/2, 1/2)": [37, 60, 65, 67, 72, 78, 100, 102, 122, 132, 149, 168, 169, 197, 206, 218, 248, 248, 281, 292, 333, 360, 381, 382, 477, 522, 539, 566, 684, 751, 768, 798, 916, 921, 975, 976], "q = (1/2, 1/2, 0)": [44, 58, 61, 68, 71, 84, 90, 111, 118, 133, 149, 167, 169, 197, 206, 218, 246, 251, 280, 292, 334, 364, 380, 382, 478, 519, 539, 566, 684, 748, 768, 800, 916, 922, 974, 975]}, "dispersion_cm-1": {"(ζ, 0, 0)": {"ζ = 0": [0, 0, 0, 55, 58, 69, 69, 90, 110, 138, 144, 149, 157, 166, 186, 242, 253, 266, 289, 313, 345, 366, 370, 379, 463, 514, 536, 584, 669, 732, 785, 788, 924, 932, 975, 982], "ζ = 1/2*": [12, 19, 35, 38, 53, 71, 72, 92, 112, 115, 133, 159, 163, 186, 190, 241, 253, 262, 289, 311, 339, 363, 376, 381, 461, 516, 531, 587, 669, 732, 774, 793, 922, 933, 973, 985], "ζ = 1": [31, 44, 52, 54, 54, 61, 67, 88, 94, 120, 122, 162, 165, 197, 203, 227, 251, 263, 296, 305, 341, 357, 376, 386, 461, 516, 527, 590, 670, 732, 768, 794, 920, 934, 970, 987]}, "(0, ζ, 0)": {"ζ = 0": [0, 0, 0, 52, 55, 69, 71, 90, 107, 138, 144, 152, 155, 167, 186, 242, 251, 269, 289, 313, 340, 370, 379, 388, 463, 515, 536, 583, 732, 751, 788, 790, 917, 924, 974, 975], "ζ = 1/2*": [29, 51, 67, 72, 74, 78, 85, 111, 118, 139, 146, 168, 171, 192, 208, 218, 245, 253, 279, 295, 331, 366, 378, 384, 477, 519, 539, 566, 683, 749, 768, 803, 917, 920, 973, 976], "ζ = 1": [31, 44, 52, 54, 54, 61, 67, 88, 94, 120, 122, 162, 165, 197, 203, 227, 251, 263, 296, 305, 341, 357, 376, 386, 461, 516, 527, 590, 670, 732, 768, 794, 920, 934, 970, 987]}, "(0, 0, ζ)": {"ζ = 0": [0, 0, 0, 52, 55, 69, 70, 90, 126, 138, 144, 149, 153, 166, 186, 242, 251, 266, 289, 313, 340, 345, 370, 379, 463, 514, 536, 590, 669, 732, 758, 788, 917, 924, 975, 996], "ζ = 1/4*": [17, 17, 29, 50, 52, 70, 75, 89, 118, 138, 144, 149, 152, 166, 187, 242, 250, 266, 289, 313, 341, 346, 370, 379, 462, 515, 536, 590, 669, 732, 758, 789, 917, 924, 975, 995], "ζ = 1/2": [26, 28, 38, 45, 46, 71, 88, 89, 104, 138, 143, 149, 152, 165, 188, 243, 249, 266, 290, 314, 341, 346, 369, 379, 461, 516, 535, 590, 669, 732, 758, 789, 917, 924, 975, 994]}}, "density_of_states": {"bin_width_cm-1": 50, "percent_of_modes": [6, 15, 9, 10, 6, 8, 4, 8, 0, 4, 3, 4, 0, 2, 3, 6, 0, 0, 6, 6]}, "mean_frequency_cm-1": 369, "mean_frequency_by_element_cm-1": {"Rb": 69, "Au": 146, "Se": 322, "O": 446}, "debye_temperature_of_the_mean_frequency_K": 707, "widest_gap_cm-1": 108, "branch_groups": [{"branches": 18, "range_cm-1": [0, 269], "kinetic_energy_percent": {"O": 49, "Se": 19, "Rb": 17, "Au": 15}}, {"branches": 2, "range_cm-1": [279, 314], "kinetic_energy_percent": {"O": 93}}, {"branches": 4, "range_cm-1": [329, 390], "kinetic_energy_percent": {"O": 74, "Se": 25}}, {"branches": 4, "range_cm-1": [460, 595], "kinetic_energy_percent": {"O": 88}}, {"branches": 4, "range_cm-1": [669, 808], "kinetic_energy_percent": {"O": 91}}, {"branches": 2, "range_cm-1": [916, 939], "kinetic_energy_percent": {"O": 89, "Se": 11}}, {"branches": 2, "range_cm-1": [970, 996], "kinetic_energy_percent": {"O": 76, "Se": 24}}], "zero_point_energy_meV_per_atom": 68.6, "vibrational_free_energy_meV_per_atom": {"50 K": 68, "100 K": 65, "200 K": 50, "298 K": 29, "600 K": -74, "1000 K": -263}, "vibrational_entropy_J_per_K_mol_atoms": {"50 K": 3.8, "100 K": 9.1, "200 K": 17.9, "298 K": 24.7, "600 K": 39.3, "1000 K": 51.3}, "isochoric_heat_capacity_J_per_K_mol_atoms": {"50 K": 5.5, "100 K": 10.1, "200 K": 15.5, "298 K": 18.6, "600 K": 22.7, "1000 K": 24.0}, "isochoric_specific_heat_at_298_K_J_per_g_K": 0.393, "mean_on_site_force_constant_N_per_m": {"Rb": 28, "Au": 459, "Se": 879, "O": 267}, "rms_displacement_along_one_axis_at_298_K_Å": null, "rms_displacement_along_one_axis_at_0_K_Å": null, "rms_displacement_by_axis_at_298_K_Å": null}, "ground_state": {"method": "r²SCAN", "program": "dft", "energy_above_hull_meV_per_atom": 0, "magnetic_order": "none"}, "notes_on_the_results": {"notes": ["No mode is imaginary at the wavevectors that were calculated. Between them the interpolation dips to 27i cm⁻¹ in a few modes, which is probably its own error. Calculated directly at q = (1/2, 0, −1/2), where it gave 25i, the lowest mode is 28 cm⁻¹. At its other dips, calculated directly, the lowest mode is 12 cm⁻¹ at q = (1/4, 0, −1/8).", "The zone's boundary is listed only where a wave doubles the cell. The softest mode there has 43% of its kinetic energy on Au, 31% on Se and 26% on O, and moves the atoms mostly along a.", "The displacements are unsettled and may be far off, and the sums at 50 to 200 K are less sure than the rest, since they rest on the longest waves, which the interpolation makes too soft.", "The dispersion's lines are in the reciprocal axes of the conventional cell, and run from Γ up to the wave that doubles the primitive cell. A point with * is interpolated, which is least sure for the lowest branches, and can make a real mode imaginary. At ζ = 0 the longitudinal modes have their shift for that direction. Here the interpolation may well make the lowest modes too soft."]}, "run_times": {"this_property": ["r²SCAN single point, 2 runs (12 atoms, 144 k-points): 19 to 20 s each on 4 vCPUs (AMD EPYC).", "r²SCAN single point, 123 runs: from 8 s (12 atoms, 144 k-points) to 2.6 min (96 atoms, 24 k-points) on 16 vCPUs, summing to 63 min.", "r²SCAN DFPT permittivity and Born charges with their ground state (12 atoms, 100 k-points, further k-points of its own for the field's response): 41 s on 16 vCPUs (AMD EPYC).", "phonopy, phonon spectrum and thermal properties from given force constants (12 atoms): 5 s on 4 vCPUs (AMD EPYC).", "phonopy, phonon density of states from given force constants (12 atoms): 4 s on 4 vCPUs (AMD EPYC).", "phonopy, phonon dispersion from given force constants (12 atoms): 2 s on 4 vCPUs (AMD EPYC).", "Together these used 17 vCPU-hours."]}}